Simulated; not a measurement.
{"formula": "Sr2NiIrZn6", "space_group": "R-3m", "property": "orbital make-up of the electronic states", "method": {"name": "r²SCAN, with Löwdin's projections of the states", "program": "our DFT code", "known_error": "In our tests on 61 crystals, our DFT code and VASP agreed within 0.05 eV on a centre and 1 point on a share nine times in ten, but another choice of orbitals often changes a share by 10 to 60% of itself, and typically moves a centre by 0.1 eV, or by 0.3 for an early metal's d and 0.7 for a metal's p."}, "notes": ["Our DFT code projects the states on free atoms' orbitals, made orthogonal by Löwdin's method, and our own script averages over energy, so counts and shares are approximate.", "A shell's centre is the mean energy of the middle 80% of its filled states, over all its element's atoms, and its marks are the means around their 10% and 90% points. Its count includes its share of the bonds, so a formally empty shell has one too.", "In our tests against measurement (in arXiv:1505.05245 and arXiv:2007.11150), r²SCAN put the d states of Zn and Cd 1.6 to 3.2 eV too high.", "Energies are from the Fermi level, and states are counted down to −12 eV, or −17 for Zn 3d. A shell may have gaps between its marks, so its centre is a mean and needn't be a level. Weight in a distant band can pull a mark far out, and the centre too.", "Densities of states are of both spins, and are converged to about 5%, except beside narrow peaks and in dips. Those at the Fermi level are averaged over about 0.1 eV, so beside a steep edge they take in its tail.", "The empty d shell of Sr is projected on for the shares, and not for the counts.", "The d shell of Sr is wide enough to take in part of the neighbours' states, so its weight at the Fermi level can be too high.", "These states are calculated without spin–orbit coupling, which would split Ir 5d."], "caution": "Some of these results are doubtful; see the notes after them.", "values": {"filled_shells": {"Ni 3d": {"electrons_per_atom": 9.1, "centre_eV": -2.14, "lower_mark_eV": -3.2, "upper_mark_eV": -1.5}, "Ir 5d": {"electrons_per_atom": 8.6, "centre_eV": -2.66, "lower_mark_eV": -5.0, "upper_mark_eV": -1.6}, "Zn 3d": {"electrons_per_atom": 10.0, "centre_eV": -7.36, "lower_mark_eV": -7.7, "upper_mark_eV": -7.0}}, "states_at_the_fermi_level_per_eV_per_atom": 0.4, "mean_states_per_eV_per_atom_in_ranges_from_the_fermi_level": {"−1.5 to 0 eV": 0.33, "−0.3 to 0 eV": 0.38, "0 to 0.3 eV": 0.46, "0 to 1.5 eV": 0.45}, "shares_at_the_fermi_level_percent": {"Sr 4d": 33, "Ni 3d": 10, "Ir 5d": 9, "Zn 3d": 1, "the rest": 45}, "states_at_the_fermi_level_per_eV_per_atom_of_its_element": {"Sr 4d": 0.66, "Ni 3d": 0.41, "Ir 5d": 0.38, "Zn 3d": 0.009}}, "structure": {"cell": {"a": 6.363, "c": 17.296}, "sites": [["Sr", "6c", 0, 0, 0.2108], ["Ni", "3a", 0, 0, 0], ["Ir", "3b", 0, 0, 0.5], ["Zn", "18h", 0.1464, 0.8536, 0.6075]], "relaxed_in": "r²SCAN", "starting_structure": "a calculated one from the Alexandria database"}, "ground_state": {"method": "r²SCAN", "program": "our DFT code", "energy_above_hull_meV_per_atom": 5, "magnetic_order": "none"}, "notes_on_the_results": {"notes": ["Within 1.5 eV of the Fermi level the density of states, per eV and atom and averaged over about 0.1 eV, is highest (0.56) at +0.45 eV. It stays above half of that from −1.43 to +1.43 eV. Within 1.5 eV of the Fermi level it is lowest (0.15) at the lower end of that range.", "The rest of the states lies in shells that aren't named, such as most elements' outer s, or in no orbital, as between the atoms. At the Fermi level it is so large that the named shells are a poor description. Most metals' empty p shells aren't projected on, so their neighbours' counts and shares take in part of that weight.", "The remaining notes are on the crystal's structure and ground state.", "The crystal's relaxation began in space group C2/m with 10 atoms in the primitive cell, and ended within 0.03 Å of the higher symmetry of space group R-3m."]}, "run_times": {"this_property": ["Our DFT code, r²SCAN single point with density of states, 2 runs (10 atoms, 7×7×7 k-mesh, 13×13×13 k-mesh for the density of states): 52 to 53 s each on 16 vCPUs (AMD EPYC).", "Of these, the runs added for the analysis of the shells (methods run: r²SCAN) used 14 vCPU-minutes.", "Of these, the runs added for the analysis of the Fermi level (methods run: r²SCAN) used 14 vCPU-minutes.", "A calculation may also rest on runs that weren't added for it."]}}